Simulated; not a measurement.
{"conductor": "IrAl (CsCl type)", "boundary": "Σ3 (441)/(225)[1-10] asymmetric tilt boundary", "disorientation_deg": 60.0, "series": ["The resistance of grain boundaries in IrAl (CsCl type): the misorientation of the (111) twin, on other planes through [1-10]", "The resistance of the Σ3 (441)/(225)[1-10] asymmetric tilt boundary in cubic conductors"], "method": "Landauer transmission at zero bias between two semi-infinite perfect crystals, from plane-wave PAW DFT in our DFT code, in r²SCAN, PBEsol, LAK (the meta-GGA of Lebeda, Aschebrock and Kümmel) and PBEsol+SOC (with spin–orbit coupling), all on one structure. The junction's potential comes from a slab of 189 atoms, with about 15 Å or more of each crystal, k-points that span 57 Å or more, Fermi–Dirac occupations at 300 K and no search for lower electronic states. Each crystal's potential comes from a bulk run of its own. The plane waves fade out smoothly around 570 eV in r²SCAN, 330 eV in PBEsol, 570 eV in LAK and 330 eV in PBEsol+SOC. The conductance per area, G, is averaged over the electrons' energies at 300 K, with the atoms at rest, and is summed over 692 inequivalent k-points in r²SCAN, which the program refined. With G₁ and G₂ the perfect crystals' ballistic conductances, the specific resistance is 1/G − (1/G₁ + 1/G₂)/2, a formula that takes the arriving electrons' directions to be randomised. 1 fΩ m² is 10⁻¹⁵ Ω m². In r²SCAN, PBEsol, LAK and PBEsol+SOC we left out the program's second self-consistent run, at 300 K and on refined k-points.", "structure_found_by": "The clean boundary is flat, ordered and at 0 K. 1,212 trials on interatomic potentials, ranked by the learned potential PET-MAD, proposed its forms, at the crystal's own composition. r²SCAN relaxed the best in a periodic bicrystal, whose boundaries are about 13 Å apart, and this is the lowest that ended soundly, or the simplest that ties with it. It was then set between two perfect crystals at r²SCAN's lattice, which were held at the offset of that bicrystal's grains, and r²SCAN relaxed the 19 Å between them again, in a slab with about 7 Å or more of each.", "tests": "On 15 ordered grain boundaries in 11 conductors, 25 Å of each crystal in the slab changed the resistance by at most 0.5%. Relaxing a region about 10 Å thicker around each of those boundaries changed its resistance by at most 2%. As a second code, SIESTA with TBtrans repeated 200 of our smaller ordered boundaries in PBEsol, on the same structures and by the same formula. Of those, 95 had a guest, and 183 were drawn at random. It gave no result on 2 more. Our DFT code's whole resistance differed from SIESTA's by a median 1.3%, and by at most 20%.", "lab_check": "We found no usable measurement of the resistance of a boundary or fault in such a compound. On elemental metals' clean boundaries this method missed its lab check, as in earlier studies, since real polycrystals resisted up to several times as much.", "doubts": ["Some of these results are doubtful; see the notes after them."], "results": {"r²SCAN": {"specific_resistance_fOhm_m2": 8.63, "conductance_per_fOhm_m2": 0.08439, "perfect_crystal's_ballistic_conductance_per_fOhm_m2": {"lower grain": 0.309, "upper grain": 0.313}, "percent_of_channels_reflected": {"lower grain": 72.7, "upper grain": 73.0}, "percent_that_must_reflect_for_want_of_a_channel_at_the_same_wavevector_of_this_cell": {"lower grain": 16.0, "upper grain": 17.0}, "program's_estimate_of_the_k_sum's_error_in_the_conductance_percent": 0.8}, "PBEsol": {"specific_resistance_fOhm_m2": 7.81, "conductance_per_fOhm_m2": 0.09201, "perfect_crystal's_ballistic_conductance_per_fOhm_m2": {"lower grain": 0.324, "upper grain": 0.329}, "percent_of_channels_reflected": {"lower grain": 71.6, "upper grain": 72.1}, "percent_that_must_reflect_for_want_of_a_channel_at_the_same_wavevector_of_this_cell": {"lower grain": 15.0, "upper grain": 16.0}, "program's_estimate_of_the_k_sum's_error_in_the_conductance_percent": 0.8}, "LAK": {"specific_resistance_fOhm_m2": 10.2, "conductance_per_fOhm_m2": 0.07284, "perfect_crystal's_ballistic_conductance_per_fOhm_m2": {"lower grain": 0.281, "upper grain": 0.283}, "percent_of_channels_reflected": {"lower grain": 74.1, "upper grain": 74.3}, "percent_that_must_reflect_for_want_of_a_channel_at_the_same_wavevector_of_this_cell": {"lower grain": 17.0, "upper grain": 18.0}, "program's_estimate_of_the_k_sum's_error_in_the_conductance_percent": 0.7}, "PBEsol+SOC": {"specific_resistance_fOhm_m2": 8.91, "conductance_per_fOhm_m2": 0.08223, "perfect_crystal's_ballistic_conductance_per_fOhm_m2": {"lower grain": 0.305, "upper grain": 0.311}, "percent_of_channels_reflected": {"lower grain": 73.0, "upper grain": 73.5}, "percent_that_must_reflect_for_want_of_a_channel_at_the_same_wavevector_of_this_cell": {"lower grain": 13.0, "upper grain": 15.0}, "program's_estimate_of_the_k_sum's_error_in_the_conductance_percent": 0.8}}, "range_across_methods_as_percent_of_their_mean": 26.8, "resistivity_that_one_such_boundary_across_a_line_every_10_nm_would_add_uOhm_cm": {"r²SCAN": 86.3, "PBEsol": 78.1, "LAK": 102, "PBEsol+SOC": 89.1}, "copper_calculated_likewise": {"boundary": "Σ5 (210)[001] symmetric tilt boundary", "specific_resistance_fOhm_m2": {"r²SCAN": 0.142, "PBEsol": 0.14, "LAK": 0.146}, "this_boundary's_over_that": {"r²SCAN": 61, "PBEsol": 56, "LAK": 70}}, "the_boundary": {"about": "In r²SCAN, for the clean boundary in the periodic bicrystal. A bond joins unlike atoms within 3.24 Å. An atom is disturbed if its neighbours lie, as a root mean square, over a tenth of the shortest bond from their places in either grain.", "lattice_constants_A": [2.994, 2.994, 2.994], "energy_J_m2": 1.414, "excess_volume_A3_per_A2": 0.46, "repeat's_area_A2": 51.5, "the_boundary's_plane_is": "no mirror or glide plane", "disturbed_atoms_per_nm2": 36.9, "net_bonds_missing_per_nm2": 19.4, "shortest_distances_A": {"bicrystal": {"Al–Al": 2.38, "Al–Ir": 2.39, "Ir–Ir": 2.83}, "bulk": {"Al–Al": 2.99, "Al–Ir": 2.59, "Ir–Ir": 2.99}}}, "its_electrons": {"method": "r²SCAN", "percent_reflected_at_0.15_eV_below_the_Fermi_level_at_it_and_0.15_eV_above": [65, 73, 77]}, "structure": {"repeat_in_the_plane_A": [[4.2336, 0.0, 0.0], [2.1168, 12.1601, 0.0]], "lower_crystal": {"fills_the_heights_below_A": 3.66, "vectors_A": [[4.2336, 0.0, 0.0], [-2.1168, 12.1601, 0.0], [0.0, -2.9479, 0.5211]], "atoms_A": [["Ir", 1.058, 6.08, 6.917], ["Al", 1.058, 4.975, 9.262]]}, "atoms_between_A": [["Ir", 3.175, 11.604, 3.796], ["Al", 5.292, 10.13, 4.049], ["Ir", 3.175, 8.66, 4.318], ["Al", 5.292, 7.189, 4.57], ["Ir", 3.175, 5.72, 4.831], ["Al", 1.058, 4.252, 5.083], ["Ir", 3.175, 2.774, 5.328], ["Al", 1.058, 1.292, 5.607], ["Ir", 5.292, 11.969, 5.863], ["Al", 3.175, 10.489, 6.164], ["Ir", 5.292, 9.022, 6.393], ["Al", 3.175, 7.555, 6.688], ["Ir", 1.058, 6.09, 6.902], ["Al", 3.175, 4.633, 7.189], ["Ir", 1.058, 3.152, 7.386], ["Al", 3.175, 1.691, 7.648], ["Ir", 1.058, 0.189, 7.92], ["Al", 5.292, 10.84, 8.246], ["Ir", 3.175, 9.381, 8.485], ["Al", 5.292, 7.91, 8.788], ["Ir", 3.175, 6.452, 8.993], ["Al", 1.058, 5.002, 9.288], ["Ir", 3.175, 3.51, 9.449], ["Al", 1.058, 2.056, 9.755], ["Ir", 3.175, 0.603, 9.914], ["Al", 3.175, 11.23, 10.311], ["Ir", 5.292, 9.735, 10.534], ["Ir", 5.292, 6.837, 11.082], ["Al", 3.175, 8.223, 11.239], ["Al", 3.175, 5.359, 11.513], ["Ir", 1.058, 3.896, 11.506], ["Al", 3.175, 2.464, 11.889], ["Ir", 1.058, 1.002, 12.029], ["Al", 5.292, 11.741, 12.083], ["Ir", 3.175, 10.242, 12.671], ["Al", 1.058, 5.527, 13.376], ["Ir", 5.292, 8.07, 13.644], ["Ir", 3.175, 1.084, 14.106], ["Al", 5.292, 10.544, 14.143], ["Al", 3.175, 3.695, 14.319], ["Ir", 3.175, 6.218, 14.651], ["Al", 3.175, 8.8, 14.835], ["Al", 1.058, 1.904, 15.167], ["Ir", 3.175, 11.447, 15.289], ["Ir", 1.058, 4.41, 15.711], ["Al", 5.292, 7.009, 15.929], ["Ir", 5.292, 9.562, 16.335], ["Al", 3.175, 0.063, 16.474], ["Ir", 3.175, 2.618, 16.735], ["Al", 3.175, 5.205, 16.964], ["Ir", 3.175, 7.773, 17.303], ["Al", 3.175, 10.36, 17.535], ["Ir", 1.058, 0.794, 17.798], ["Al", 1.058, 3.353, 18.008], ["Ir", 1.058, 5.944, 18.338], ["Al", 5.292, 8.496, 18.61], ["Ir", 5.292, 11.103, 18.859], ["Al", 3.175, 1.532, 19.062], ["Ir", 3.175, 4.107, 19.351], ["Al", 3.175, 6.685, 19.609], ["Ir", 3.175, 9.272, 19.907], ["Al", 3.175, 11.862, 20.12], ["Ir", 1.058, 2.274, 20.394], ["Al", 1.058, 4.849, 20.646], ["Ir", 5.292, 7.435, 20.948], ["Al", 5.292, 10.019, 21.187], ["Ir", 3.175, 0.442, 21.443], ["Al", 3.175, 3.017, 21.691], ["Ir", 3.175, 5.597, 21.964], ["Al", 3.175, 8.181, 22.234], ["Ir", 3.175, 10.765, 22.483], ["Al", 1.058, 1.183, 22.747], ["Ir", 1.058, 3.758, 22.991]], "upper_crystal": {"fills_the_heights_above_A": 23.14, "vectors_A": [[-4.2336, 0.0, 0.0], [-2.1168, -12.1601, 0.0], [0.0, 5.1588, 0.5211]], "atoms_A": [["Ir", 1.058, -2.861, 19.883], ["Al", 1.058, -3.966, 22.228]]}}, "notes_on_the_results": {"doubts": ["In r²SCAN, PBEsol, LAK and PBEsol+SOC: a crystal's potential in the slab strays from its bulk's by over 0.15 eV somewhere, so the slab may be too short.", "In the transmission's longer slab r²SCAN leaves a force of 0.27 eV/Å on a relaxed atom."]}, "run_times": ["r²SCAN relaxation between two leads, in our DFT code (127 atoms): 100 s on 32 vCPUs (AMD EPYC).", "r²SCAN transmission in our DFT code (189 atoms): 5,721 s on 32 vCPUs (AMD EPYC).", "PBEsol transmission in our DFT code (189 atoms): 5,578 s on 32 vCPUs (Intel Xeon).", "LAK transmission in our DFT code (189 atoms): 9,236 s on 32 vCPUs (Intel Xeon).", "PBEsol+SOC transmission in our DFT code (189 atoms): 1,325 s on one H100."]}